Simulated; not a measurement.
{"formula": "B6P", "space_group": "R-3m", "property": "relaxed structure and ground state", "method": {"name": "LDA", "program": "dft", "in_general": "The crystal is relaxed with density functional theory in a plane-wave PAW code, using LDA, the local density approximation, with spin. DFT starts from a learned potential's guess (PET-MAD or PET-OMat) where that lies near the starting structure, and from the starting structure too where the guess goes far. A few collinear magnetic orders are tried wherever a moment survives, and the relaxation keeps the starting symmetry unless such an order lowers it. All this is at 0 K, for perfectly ordered crystals, without zero-point energy, spin–orbit coupling, a Hubbard U or long-range dispersion forces.", "caveats": ["Its PAW files were made for PBE, and in tests two programs' LDA formation energies typically differed by 0.01 eV per atom, and by 0.02 in oxides."]}, "structure": {"cell": {"a": 5.928, "c": 11.695}, "sites": [["B", "18h", 0.1042, 0.8958, 0.3825], ["B", "18h", 0.1553, 0.8447, 0.5284], ["P", "6c", 0, 0, 0.0951]], "relaxed_in": "LDA", "starting_structure": "a calculated one from the Materials Project", "before_relaxation": {"space_group": "R-3m", "cell": {"a": 5.979, "c": 11.828}, "sites": [["B", "18h", 0.1046, 0.8954, 0.3826], ["B", "18h", 0.1556, 0.8444, 0.5285], ["P", "6c", 0, 0, 0.0947]]}}, "values": {"volume_Å3_per_atom": 8.47, "density_g_per_cm3": 2.68, "formation_energy_eV_per_atom": -0.296, "band_gap_eV": 2.44, "least_direct_gap_eV": 2.47, "magnetic_order": "none"}, "notes_on_the_results": {"notes": ["Relaxed B₆P: space group R-3m, 14 atoms in the primitive cell, 8.47 Å³ per atom, 2.68 g/cm³", "Neighbours: B1 has 6 B at 1.72 to 1.85 Å. B2 has 5 B (2 at 1.73, 2 at 1.75 and 1 at 1.78 Å) and 1 P at 1.90 Å. P has 3 B at 1.90 Å and 1 P at 2.22 Å.", "Formation energy: −0.296 eV per atom, from α-rhombohedral B (space group R-3m) and black P (space group Cmce; measured enthalpies usually start from red P or else from white P, which lies higher).", "Magnetism: no moments survive from a start with parallel spins.", "Band gap (LDA): 2.44 eV, indirect, from a point near k = (0.23, 0, 0.2) to the zone-boundary point k = (0.5, 0, 0.5). The least direct gap is 2.47 eV, at the zone-boundary point k = (0.5, 0, 0.5). Here k is in the reciprocal axes of the conventional cell."]}, "run_times": {"this_calculation": ["LDA single point, 2 runs (14 atoms): 4 s (7×7×7 k-mesh) and 5 s (80 k-points, spin-polarised) on 4 vCPUs (AMD EPYC).", "LDA relaxation (14 atoms, 80 k-points, 6 steps): 4 s on 4 vCPUs (AMD EPYC).", "LDA single point with band energies, 2 runs (14 atoms, 80 k-points): 3 s (bands at 74 k-points) and 3 s (bands at 33 k-points) on 4 vCPUs (AMD EPYC).", "Together these used 76 vCPU-seconds."]}}